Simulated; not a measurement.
{"title": "A matched pair for the selective deposition of Mo: Mo(cht)(CO)₃, with Si(nPr)(OMe)₃ as the inhibitor, on W(110) and on Si₃N₄", "precursor": "Mo(cht)(CO)₃ [tricarbonyl(cycloheptatriene)molybdenum]", "inhibitor": "Si(nPr)(OMe)₃ [trimethoxy(propyl)silane]", "co-reactant": "H₂ [hydrogen]", "series": ["Selective deposition: each precursor, after Si(nPr)(OMe)₃ [trimethoxy(propyl)silane], on two surfaces. The first is bare W(110), and the second is amorphous Si₃N₄ with 4.3 NH₂ and 4.3 NH per nm²", "Selective deposition: Mo(cht)(CO)₃ [tricarbonyl(cycloheptatriene)molybdenum], after each inhibitor, on two surfaces. The first is bare W(110), and the second is amorphous Si₃N₄ with 4.3 NH₂ and 4.3 NH per nm²"], "method": "Plane-wave PAW DFT, on periodic slabs. Learned potentials quenched any glass and proposed the poses and paths, and r²SCAN+rVV10 refined the lowest, so it gives the structures, bond lengths and charges. The other functionals' energies are single points on those structures, with hybrids only where the slab has a gap. A lower pose or path may exist, and only a few sorts of first reaction were searched. On a layer those were up to three sorts at what is left of the surface, and one attack on the inhibitor.", "known_errors": "Such calculations failed our test of whether they predict a measured selectivity. A kinetic rule, which we fixed beforehand, turned their energies into a call of growth on one surface, on the other, or with no selectivity. It was right for 22 of 50 published cases (44%), where always saying “no selectivity” is right for 25. Of the 25 selective cases it got 6 and had 3 backwards, and it called 9 of the other 25 selective. Where all the functionals agreed it was right for 19 of 38. On 24 further cases it got 11, as does that same guess. This tests the slabs, the energies and that rule together, and says nothing of any one energy's accuracy. The simpler comparisons of rates that are given here weren't tested themselves, and neither they nor the methods' agreement should be read as a forecast of whether or where a film grows. Each surface is one small, ideal patch, which is taken to stay as it is. A rate is that of the most reactive site that was found, however scarce, so a face with few such sites can seem as reactive as one with many. Steps, grain boundaries, dirt, later reactions, the precursor's decomposition in the gas and the growth of nuclei are left out, so a ratio of first steps' rates isn't a film's selectivity. This method's transition states missed our check against measurements: r²SCAN+rVV10 put 18 of 19, mostly of small molecules on silicon and metals, lower against the gas than experiments do, and was off by 0.38 eV on average (76% of their mean size, or 3.7 decades in a rate at 250 °C), and rev-vdW-DF2 by 0.30 eV (59%). A second check judged r²SCAN+rVV10's mean errors by pass marks that we fixed beforehand. Its measurements are mostly of small molecules, and its desorptions mostly of weakly bound ones, near 200 K. The 55 free-energy barriers to desorption from metals were 22% off, mostly too high, which passes, but is no better than guessing one value for all (rev-vdW-DF2 was 30% off, mostly too low, and misses). Without Au and Ag r²SCAN+rVV10's error is 32%, which would miss. The 31 on bare oxides and graphite were 18% off, which passes (rev-vdW-DF2 was 29% off, and misses). The 20 prefactors of desorption were 1.5 decades off, mostly too high, which only just passes, but is no better than guessing one value for all. The 16 free-energy barriers to a first reaction on metals were 26% off, mostly too low, which misses (rev-vdW-DF2 was 26% off, mostly too low, and misses). The 14 free-energy barriers to a layer's decomposition on metals were 51% off, mostly too high, which misses, and is no better than guessing one value for all (rev-vdW-DF2 was 50% off, and misses). The worst was four times too high, in a perfect layer that left its fragments no free site, and 3 more layers gave no value. The 10 chances that a precursor reacts at a collision were 4.2 decades off, too high in 8, which misses, and is no better than guessing one value for all (rev-vdW-DF2 was 4.0 decades off, too high in 8, and misses). About half of those references are our estimates from the dose that saturates a face, whereas the calculation is for its best site. The 12 chances that H₂ or CH₄ reacts at a collision with a metal were 1.6 decades off, too high in 12, which passes (rev-vdW-DF2 was 1.0 decades off, too high in 10, and passes). The 43 full layers' densities were 27% off, which misses. On metals the outcome was right for 42 of 43 molecules that react on heating, and 18 of 27 that leave whole, which misses. Another 5 of its slowest cases hadn't ended. No rate was checked for a precursor of Mo, Ru or Hf, on a native oxide, or for any precursor on a layer. The Si₃N₄ slab isn't in its lowest form. The values here count from the slab as it was prepared, unless they say otherwise.", "definitions": "Energies are electronic ones, in eV, with no zero-point term. A binding energy, a top and a reaction energy count from the surface and the molecule apart, and are negative where they lie lower. A reaction's top is its highest saddle, or what stands in for one, and its products may lie higher still. Its barrier is that top above the whole molecule's bound state, as it's given. No barrier was searched between that state and the gas or a path's start, so the desorption barrier is taken as the binding's size. A reaction's values are those of the site where its path was followed, and its product may lie lower at another. A table of the fastest reaction's rates takes each method's own fastest at each temperature. But on a layer each reaction's way in from the gas was followed too, and gives the top where it's the harder step. A layer's loss counts from the intact layer, with any co-reactant apart. It's that of one of the better-held molecules, so a weaker one may go sooner, and the last ones later. A method that has no value for it is given r²SCAN+rVV10's in the fates. Those and the uptakes are a freshly dosed layer's, before any co-reactant. A star marks what is bound to the surface, and ·H a molecule or ligand that has taken up a hydrogen.", "rates": {"about": "Rates are by transition-state theory, from each named method's energies on r²SCAN+rVV10's structures, with a value for each temperature. The spread is the range of the methods' logarithms. rev-vdW-DF2 and optB88-vdW are close kin, so their agreement shows little. Gases are ideal, with their translation, rigid rotation, symmetry number and spin. Calculated vibrations are r²SCAN+rVV10's harmonic ones, of the whole molecule and of the surface's light atoms that it engages. A small imaginary one counts as real, and any under 50 cm⁻¹ is raised to that. Estimated vibrations come from a rule of ours, which turns a gas's rigid motions into soft vibrations and is fitted to calculated ones, so their prefactors are only typical ones. On 919 calculated states, most of them outside that fit, it misses the free energy's thermal part by 12% on average (about 13-fold in a rate at 280 °C), and by far more with bulky ligands, so it's shifted to match a like calculated state where there is one. For a bulky precursor that is bonded or reacting on an insulator's layer, that shift instead comes from fits of ours to how tightly its structure is held, made on about 4,000 calculated states. With each face left out in turn, they miss those states' thermal part by 5% on average (about threefold in a rate at 250 °C). They're less sure in the most crowded states, and at a top that is no saddle. On a conductor's layer the same fits are used, and are less sure, since they were made on insulators. They're corrected there by half of their mean miss on the clean face, for that precursor or else for others. Every site is taken to cover 0.2 nm², to match the calculated one, to ignore its neighbours and to trap each molecule that strikes it while it's empty. Desorption follows from that by detailed balance. “At once” marks a constant over kT/h, about 10¹³ s⁻¹, where this theory fails and no spread is given. A reaction's rate is how fast an unreacted site is converted for good, if that were its only reaction. A product can fall back until its by-product leaves, or until a further step uses it up, which is assumed to take a second. Only the time that a site spends unreacted is counted, so a rate can exceed that step's. A layer's group that leaves as a molecule counts as lost only once it's in the gas. An H atom that splits off an arriving molecule on a metal is assumed not to return. The rate includes the wait for a molecule, so it can't exceed the collisions, and methods that all reach that limit may still differ on the barrier. Tunnelling, other conformers and a weakly bound molecule's free gliding are left out, so the spread isn't the whole error. These are single steps on an ideal face, and not rates of growth.", "celsius": [150, 250, 350], "pressures_Pa": {"precursor": 10, "inhibitor": 100, "co-reactant": 100}}, "surfaces": {"W(110)": {"is": "bare W(110)", "work_function_eV": {"r²SCAN+rVV10": 4.99}}, "Si₃N₄": {"is": "amorphous Si₃N₄ with 4.3 NH₂ and 4.3 NH per nm²", "note": "This is one patch of 1.2 nm² of one glass, whose sites differ from each other and from other patches'. Its top has tetrahedra that share an edge, which may be unusually reactive.", "slab's_band_edges_from_the_vacuum_eV": {"r²SCAN+rVV10": {"highest_filled": -4.53, "lowest_empty": -0.76}, "HSE06-D3(BJ)": {"highest_filled": -5.15, "lowest_empty": -0.75}}}}, "precursor_on_the_clean_surfaces": {"W(110)": {"cell": "1.13 nm², 64 atoms before the gas, 3×3 k-points and 540 eV", "doubts": ["Some of these results are doubtful; see the notes after them."], "whole_molecule": {"held_by": "4 bonds between its Mo and the face's W, 9 bonds between its C and the face's W and 3 bonds between its O and the face's W", "shortest_distances_Å": {"its Mo to the face's W": 2.71, "its C to the face's W": 2.13, "its O to the face's W": 2.07}, "its_most_stretched_bond": "Mo–C, by 55%", "bader_charge_of_the_bound_molecule_e": -2.95, "binding_energy_eV": {"r²SCAN+rVV10": -6.57, "rev-vdW-DF2": -5.75, "optB88-vdW": -5.32, "spread": "1.25 eV (19%)"}, "vibrations": "calculated", "desorption": {"log10_prefactor_per_second_at_250_C": 21.5, "log10_rate_constant_per_second": {"r²SCAN+rVV10": [-58.3, -43.1, -32.7], "rev-vdW-DF2": [-48.5, -35.1, -26.1], "optB88-vdW": [-43.4, -31.0, -22.6], "spread": [14.9, 12.1, 10.1]}}}, "fastest_reaction_by_r²SCAN+rVV10_at_250_C": {"equation": "Mo(cht)(CO)₃ → C₁₀H₇MoO₃* + H*, by C–H scission", "doubts": ["Some of these results are doubtful; see the notes after them."], "sort": "scission of one of its C–H bonds", "lengths_at_its_top_Å": {"C–H, parting": 1.54}, "bader_charge_of_the_gas's_atoms_at_its_end_e": -4.06, "reaction_energy_eV": {"r²SCAN+rVV10": -7.28, "rev-vdW-DF2": -6.3, "optB88-vdW": -5.76, "spread": "1.52 eV (21%)"}, "vibrations": "calculated", "log10_prefactor_per_second_at_250_C": 12.9, "notes_on_the_results": {"doubts": ["Its reaction energy is that of a lower form of the product, to which no way was calculated."]}}, "other_reactions": [{"equation": "Mo(cht)(CO)₃ → Mo(cht)(CO)₂* + CO*", "doubts": ["Some of these results are doubtful; see the notes after them."], "r²SCAN+rVV10": {"reaction_energy_eV": -6.89}, "notes_on_the_results": {"doubts": ["At 250 °C its product mostly falls back.", "Its reaction energy is that of a lower form of the product, to which no way was calculated."]}}], "notes_on_the_results": {"doubts": ["The bound molecule has a bond far longer than in the gas (Mo–C, by 55%), so it's only loosely called whole. Its binding, and the barriers that count from it, are those of a molecule that has already opened or partly come apart."]}}}, "inhibitor_on_the_clean_surfaces": {"W(110)": {"cell": "1.13 nm², 64 atoms before the gas, 3×3 k-points and 540 eV", "doubts": ["Some of these results are doubtful; see the notes after them."], "whole_molecule": {"held_by": "2 bonds between its Si and the face's W and 4 bonds between its O and the face's W", "shortest_distances_Å": {"its Si to the face's W": 2.61, "its O to the face's W": 2.15}, "its_most_stretched_bond": "Si–O, by 26%", "bader_charge_of_the_bound_molecule_e": -0.95, "binding_energy_eV": {"r²SCAN+rVV10": -2.41, "rev-vdW-DF2": -2.03, "optB88-vdW": -2.0, "spread": "0.41 eV (17%)"}, "vibrations": "calculated", "desorption": {"log10_prefactor_per_second_at_250_C": 21.8, "log10_rate_constant_per_second": {"r²SCAN+rVV10": [-6.4, -1.0, 2.6], "rev-vdW-DF2": [-1.8, 2.7, 5.8], "optB88-vdW": [-1.5, 3.0, 6.0], "spread": [4.9, 4.0, 3.4]}}}, "fastest_reaction_by_r²SCAN+rVV10_at_250_C": {"equation": "Si(nPr)(OMe)₃ → C₆H₁₅O₃Si* + H*, by C–H scission", "doubts": ["Some of these results are doubtful; see the notes after them."], "sort": "scission of one of its C–H bonds", "lengths_at_its_top_Å": {"C–H, parting": 1.46}, "bader_charge_of_the_gas's_atoms_at_its_end_e": -1.93, "reaction_energy_eV": {"r²SCAN+rVV10": -3.48, "rev-vdW-DF2": -2.91, "optB88-vdW": -2.77, "spread": "0.71 eV (20%)"}, "vibrations": "calculated and estimated", "log10_prefactor_per_second_at_250_C": 13.6, "notes_on_the_results": {"doubts": ["In its product's settled form a further bond (Si–O) is 53% longer than in the gas, and so has all but parted.", "Its reaction energy is that of a lower form of the product, to which no way was calculated."]}}, "other_reactions": [{"equation": "Si(nPr)(OMe)₃ → Si(nPr)(OMe)₂* + OMe*", "doubts": ["Some of these results are doubtful; see the notes after them."], "r²SCAN+rVV10": {"reaction_energy_eV": -3.14}, "notes_on_the_results": {"doubts": ["Its reaction energy is that of a lower form of the product, to which no way was calculated."]}}], "notes_on_the_results": {"doubts": ["The bound molecule has a bond far longer than in the gas (Si–O, by 26%), so it's only loosely called whole."]}}, "Si₃N₄": {"cell": "1.16 nm², 105 atoms before the gas, 1×1 k-points and 540 eV", "whole_molecule": {"held_by": "3 hydrogen bonds between its O and the face's H", "shortest_distances_Å": {"its O to the face's H": 2.13}, "bader_charge_of_the_bound_molecule_e": -0.01, "binding_energy_eV": {"r²SCAN+rVV10": -0.92, "rev-vdW-DF2": -0.81, "optB88-vdW": -1.1, "HSE06-D3(BJ)": -0.98, "ωB97M-V": -1.02, "spread": "0.29 eV (32%)"}, "vibrations": "calculated", "desorption": {"log10_prefactor_per_second_at_250_C": 19.6, "log10_rate_constant_per_second": {"r²SCAN+rVV10": [10.0, 11.8, 13.1], "rev-vdW-DF2": [11.3, 12.9, "at once"], "optB88-vdW": [7.8, 10.1, 11.6], "HSE06-D3(BJ)": [9.3, 11.3, 12.6], "ωB97M-V": [8.8, 10.9, 12.3], "spread": [3.5, 2.8, null]}}}, "fastest_reaction_by_r²SCAN+rVV10_at_250_C": {"equation": "N–H* + Si(nPr)(OMe)₃ → N–Si(nPr)(OMe)₂* + MeOH", "sort": "exchange of its OMe with the face's N–H", "lengths_at_its_top_Å": {"N–H, parting": 1.06, "Si–O, parting": 2.54, "H–O, forming": 1.56, "Si–N, forming": 1.83}, "reaction_energy_with_the_by_product_in_the_gas_eV": {"r²SCAN+rVV10": -0.14, "rev-vdW-DF2": -0.08, "optB88-vdW": -0.25, "HSE06-D3(BJ)": -0.33, "ωB97M-V": -0.2, "spread": "0.25 eV (179%)"}, "desorption_barrier_of_the_by_product_eV": {"r²SCAN+rVV10": 0.53, "rev-vdW-DF2": 0.48, "optB88-vdW": 0.59, "HSE06-D3(BJ)": 0.5, "ωB97M-V": 0.55, "spread": "0.11 eV (21%)"}, "vibrations": "calculated", "log10_prefactor_per_second_at_250_C": 10.9}}}, "inhibitor_layers": {"W(110)": {"form": "a layer of SiC₅H₁₃O₂ and CH₂O from Si(nPr)(OMe)₃, held by Si–W and O–W bonds (Si(nPr)(OMe)₃ → SiC₅H₁₃O₂* + CH₂O* + ½ H₂)", "doubts": ["Some of these results are doubtful; see the notes after them."], "molecules_in_the_cell": 3, "molecules_per_nm2": 2.0, "height_Å": 6.3, "bonds_to_the_face_of_its_largest_fragment": {"Si–W": {"for_each_molecule": 1.0, "mean_Å": 2.51}, "O–W": {"for_each_molecule": 2.0, "mean_Å": 2.21}}, "share_of_the_face_hidden_from_above": 0.98, "widest_opening_from_above_Å": 0.8, "widest_opening_with_one_missing_Å": 5.0, "energy_of_adding_the_first_eV": {"r²SCAN+rVV10": -2.94, "rev-vdW-DF2": -2.58, "optB88-vdW": -2.53, "spread": "0.41 eV (14%)"}, "loss_by_heat": {"equation": "C₅H₁₃O₂Si* → C₃H₇* + C₂H₆O₂Si*", "doubts": ["Some of these results are doubtful; see the notes after them."], "reaction_energy_eV": {"r²SCAN+rVV10": 1.3, "rev-vdW-DF2": 1.28, "optB88-vdW": 1.33, "spread": "0.05 eV (4%)"}, "vibrations": "estimated", "notes_on_the_results": {"doubts": ["By r²SCAN+rVV10 at 250 °C its product mostly falls back, so its rate of crossing is an upper limit on its decomposing by this path.", "A stretch of its way has no located saddle, and a higher one may lie there.", "Its top has no imaginary vibration among the atoms that were moved, so it's very flat, or needs more of the face to move.", "In C₅H₁₃O₂Si* → C₃H₇* + C₂H₆O₂Si* nothing was followed to the gas. Its products lie where the path ended, which may be far above their lowest places. So the molecule may decompose nearly as fast as it crosses that top.", "Its molecules also rest on the face by a fully bonded N, O or S. Scissions at that atom weren't searched, so the layer may go far sooner than this."]}}, "notes_on_the_results": {"doubts": ["The program warned of the cell with 4 molecules (density in vacuum)."]}}, "Si₃N₄": {"no_layer": "No layer was built, since by r²SCAN+rVV10 the whole molecule leaves within a second even at 100 °C, and no reaction that was found would leave a lasting product within an hour at 1 kPa and up to 400 °C."}}, "precursor_on_a_full_layer": {"W(110)": {"note": "These take the layer as given, though r²SCAN+rVV10 doesn't show it to stay at 350 °C.", "whole_molecule": {"held_by": "no bond or hydrogen bond, going by distances", "shortest_distances_Å": {"its H to an inhibitor's H": 1.99}, "height_of_its_Mo_above_the_undisturbed_layer's_highest_heavy_atom_Å": 0.7, "bader_charge_of_the_bound_molecule_e": -0.07, "binding_energy_eV": {"r²SCAN+rVV10": -0.88, "rev-vdW-DF2": -0.77, "optB88-vdW": -1.07, "spread": "0.30 eV (34%)"}, "vibrations": "estimated", "desorption": {"log10_prefactor_per_second_at_250_C": 17.9, "log10_rate_constant_per_second": {"r²SCAN+rVV10": [8.8, 10.5, 11.7], "rev-vdW-DF2": [10.1, 11.6, 12.6], "optB88-vdW": [6.5, 8.7, 10.1], "spread": [3.6, 2.9, 2.5]}}}, "other_reactions": [{"equation": "Mo(cht)(CO)₃ → C₁₀H₇MoO₃* + H*, by C–H scission", "doubts": ["Some of these results are doubtful; see the notes after them."], "r²SCAN+rVV10": {"reaction_energy_eV": -0.57}, "notes_on_the_results": {"doubts": ["Its saddle wasn't followed down to the reactants and the products.", "Its product has a MoC₁₀H₇O₃ with no bond to the face or the layer. Whether that would stay wasn't calculated.", "The search moved inhibitors by up to 2.4 Å across the face, and the energies include that. No barrier to those moves was calculated, so the layer may block more than this shows."]}}]}}, "precursor_on_a_layer_with_one_molecule_missing": {"W(110)": {"note": "These take the layer as given, though r²SCAN+rVV10 doesn't show it to stay at 350 °C.", "doubts": ["Some of these results are doubtful; see the notes after them."], "not_searched": ["No further reaction was searched, since in the learned potential the precursor reacts freely with the face itself."], "whole_molecule": {"held_by": "bonding of its C to the face's W, bonding of its O to the face's W and bonding of its Mo to the face's W", "shortest_distances_Å": {"its C to the face's W": 2.1}, "height_of_its_Mo_above_the_undisturbed_layer's_highest_heavy_atom_Å": -2.8, "bader_charge_of_the_bound_molecule_e": -3.52, "binding_energy_eV": {"r²SCAN+rVV10": -5.63, "rev-vdW-DF2": -4.95, "optB88-vdW": -4.77, "spread": "0.86 eV (15%)"}, "vibrations": "estimated", "desorption": {"log10_prefactor_per_second_at_250_C": 22.1, "log10_rate_constant_per_second": {"r²SCAN+rVV10": [-45.0, -32.2, -23.5], "rev-vdW-DF2": [-36.8, -25.6, -17.9], "optB88-vdW": [-34.8, -23.9, -16.5], "spread": [10.2, 8.3, 7.0]}}}, "fastest_reaction_by_r²SCAN+rVV10_at_250_C": {"equation": "Mo(cht)(CO)₃ → C₁₀H₇MoO₃* + H*, by C–H scission", "doubts": ["Some of these results are doubtful; see the notes after them."], "sort": "scission of one of its C–H bonds", "lengths_at_its_top_Å": {"C–H, parting": 1.62}, "reaction_energy_eV": {"r²SCAN+rVV10": -5.22, "rev-vdW-DF2": -4.47, "optB88-vdW": -4.21, "spread": "1.01 eV (19%)"}, "vibrations": "estimated", "log10_prefactor_per_second_at_250_C": 13.4, "notes_on_the_results": {"doubts": ["By r²SCAN+rVV10 at 250 °C its H could return within a second, so its rate holds only if that H is carried off.", "The search met a form of the layer that lies 0.20 eV below the one that it was given, and its energies count from that."]}}, "other_reactions": [{"equation": "Mo(cht)(CO)₃ → its products* (C–H parted)", "doubts": ["Some of these results are doubtful; see the notes after them."], "r²SCAN+rVV10": {"reaction_energy_eV": -3.03}, "notes_on_the_results": {"doubts": ["No barrier was found.", "At 250 °C its product mostly falls back.", "That nothing hinders its way from the gas is the learned potential's finding alone.", "The search met a form of the layer that lies 0.20 eV below the one that it was given, and its energies count from that."]}}], "notes_on_the_results": {"doubts": ["It counts as whole here, but has taken so much charge from the surface that it has all but reacted.", "The search met a form of the layer that lies 0.20 eV below the one that it was given, and its energies count from that."]}}}, "comparison": {"about": "These are calculated steps on ideal slabs, and no forecast of whether or where a film grows, even where the methods agree. A rule that we built on such steps called 22 of 50 published cases of selective deposition rightly (44%), where always saying “no selectivity” gets 25. What follows comes from the same states as the rates above. The precursor's uptake is how often an empty site gains it for at least a second. Where the bound molecule stays that long, every collision is assumed to count, less any that a calculated saddle before that state turns back. Otherwise it's the collisions times the chance of its likeliest reaction that leaves its central atom there. It has a range where a product can fall back or carry that atom off, or where the whole molecule, if it ignored its neighbours, would fill most sites but leaves within a second, as the further step that uses that state up takes a second or no time. Where r²SCAN+rVV10 has a by-product leave within that second, its calculated exit is the further step, and gives no range. By our own criterion the inhibitor stays where a lone molecule takes the layer's form within 100 s at 100 Pa, and then can't return to the gas within a second. A form that loses an H to a metal, or an acidic one to a bare metallic nitride's N or a metal's adsorbed O (whose hop to the metal is assumed), stays instead unless it's over 0.2 eV uphill in free energy, with that H adsorbed or gone as H₂ at 0.1 Pa, and always where we lack the H's energy. The layer is then taken to be complete, unless heat removes one of its molecules, or takes one over the top of a scission on a metal (other than a β hydrogen's), within a second, which may only thin it, and the precursor then has no rate. Nor has it where a form that wouldn't last crosses such a top, or loses one of two fragments other than H, sooner than it returns to the gas. Otherwise, where no form stays the surface is taken to be clean, though a few molecules may still break there, and where only another form does, whose layer wasn't calculated, the precursor has no rate. A layer is full by our own cut-off on what a further molecule gains, and a missing molecule's site is as it was before the inhibitor came. Further bonds, cross-links and reactions of a molecule's leftover ligands are left out, and only a few sorts of loss were searched. A form that has given off a by-product is assumed not to return, though on a hydroxylated oxide it might, by taking a neighbouring OH's proton.", "the_inhibitor's_fate": {"W(110)": {"note": "These leave out a possible way of decomposing, which wasn't searched.", "r²SCAN+rVV10": ["stays unless it decomposes", "stays unless it decomposes", "may decompose"], "rev-vdW-DF2": ["stays unless it decomposes", "stays unless it decomposes", "may decompose"], "optB88-vdW": ["stays unless it decomposes", "stays unless it decomposes", "may decompose"]}, "Si₃N₄": {"r²SCAN+rVV10": ["reacts too slowly to stay", "reacts too slowly to stay", "reacts too slowly to stay"], "rev-vdW-DF2": ["reacts too slowly to stay", "reacts too slowly to stay", "reacts too slowly to stay"], "optB88-vdW": ["reacts too slowly to stay", "reacts too slowly to stay", "reacts too slowly to stay"], "HSE06-D3(BJ)": ["reacts too slowly to stay", "reacts too slowly to stay", "reacts too slowly to stay"], "ωB97M-V": ["reacts too slowly to stay", "reacts too slowly to stay", "reacts too slowly to stay"]}}, "log10_of_the_precursor's_uptake_on_W(110)_over_that_on_Si₃N₄": {"without the inhibitor": {"r²SCAN+rVV10": ["6.9 to 13.5", "6.8 to 12.0", "6.7 to 11.0"], "rev-vdW-DF2": ["7.5 to 15.4", "7.3 to 13.5", "7.2 to 12.2"], "optB88-vdW": ["4.8 to 12.3", "5.1 to 11.0", "5.3 to 10.1"], "spread": [3.1, 2.5, 2.1]}}, "at_250_C": {"the inhibitor": "By r²SCAN+rVV10, on W(110) the inhibitor stays unless it decomposes, and on Si₃N₄ it reacts too slowly to stay. On W(110) heat breaks up a better-held molecule of the layer in very roughly 10^2 s (C₅H₁₃O₂Si* → C₃H₇* + C₂H₆O₂Si*, +1.3 eV), though its fragments lie so high, where its path ended, that they would nearly always rejoin. What that leaves can differ from the calculated gap. On W(110) the layer may decompose far sooner than calculated, by a scission that wasn't searched. On W(110) each of its molecules keeps a reactive group on its Si, whose further reactions are left out. On W(110) no rate is given for the layer's loss by H₂.", "without the inhibitor": "By r²SCAN+rVV10, on W(110) the precursor binds by 6.6 eV and stays, and is assumed to be taken up at every collision, which is an upper limit, as any barrier on its way in is left out. On W(110) its bound state already has a bond far longer than in the gas, and so is partly reacted. On Si₃N₄ the precursor is taken up by reacting (Mo(cht)(CO)₃ → Mo(cht)(CO)₂* + CO), at about 10^-8 s⁻¹, or at very roughly 10^-3 s⁻¹ if the product of another path (N–H* + Mo(cht)(CO)₃ → N–Mo(CO)₃(cht·H)*), which can fall back, is used up at once. Its calculated uptake is at least tenfold faster on W(110) by all 3 methods."}}, "run_times": {"about": "Measured hours of all the calculations that this pair draws on, most of which other records share. A card is a GPU.", "programs": ["dft", "dft", "PET-MAD-S 1.6.0", "simple-dftd3 1.7"], "r²SCAN+rVV10": {"core_hours": 1785.73, "card_hours": 1.1}, "rev-vdW-DF2": {"core_hours": 203.18}, "optB88-vdW": {"core_hours": 194.7}, "HSE06-D3(BJ)": {"core_hours": 2.06, "card_hours": 0.08}, "ωB97M-V": {"core_hours": 11.38, "card_hours": 0.15}, "searches, and other runs": {"core_hours": 572.57, "card_hours": 0.25}}}